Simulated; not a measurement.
{"formula": "Eu2MgSi2O7", "space_group": "P-42_1m", "property": "electronic permittivity and Born charges", "method": {"name": "HSE06 perturbation theory, with the ions held, on the structure from r²SCAN, in its magnetic order", "program": "dft", "known_error": "In our tests of HSE06 on 15 magnetic insulators, beside four in which it gave no value or didn't finish, the electronic permittivity was typically 6% from the measured one, and no crystal's mean error was much over 10%, except in two compounds of Eu, whose values were 20 and 51% too high."}, "notes": ["The indices and the reflectance, at normal incidence, hold well below the gap and above the vibrations, and the polarisability is by Clausius and Mossotti's relation. A single permittivity is a mean over directions, and the single index and the reflectance follow from the mean electronic permittivity. The principal indices are listed lowest first, and the birefringence is their spread.", "Tensors have x along a and y in the plane of a and b, and a Born tensor is that of the atom at its site's listed position, with a row for each direction of the field. An element's sites are numbered in the structure's order.", "The structure's stability wasn't tested in HSE06.", "The remaining notes are on the crystal's structure and ground state.", "r²SCAN can make the volume of a compound of divalent Eu 5% too small.", "r²SCAN puts europium's filled 4f states too high, so the real gap may be much wider than r²SCAN's.", "r²SCAN can choose the wrong magnetic order, or give one to a crystal that really has none."], "caution": "Some of these results are doubtful; see the notes after them.", "structure": {"cell": {"a": 7.999, "c": 5.15}, "sites": [["Eu", "4e", 0.1644, 0.6644, 0.4912], ["Mg", "2a", 0, 0, 0], ["Si", "4e", 0.3608, 0.8608, 0.0557], ["O", "2c", 0, 0.5, 0.8395], ["O", "4e", 0.359, 0.859, 0.744], ["O", "8f", 0.0795, 0.1896, 0.801]], "relaxed_in": "r²SCAN", "starting_structure": "a measured one from the Crystallography Open Database"}, "values": {"electronic_permittivity": 2.91, "refractive_index": 1.7, "principal_refractive_indices": [1.697, 1.697, 1.719], "birefringence": 0.022, "reflectance_below_the_gap": 0.068, "electronic_polarisability_Å3_per_formula_unit": 15.3, "electronic_permittivity_tensor": [[2.88, 0, 0], [0, 2.88, 0], [0, 0, 2.96]], "born_charges_e": [{"site": "Eu", "mean": 2.5, "tensor": [[2.5, 0.36, -0.16], [0.36, 2.5, -0.16], [-0.05, -0.05, 2.51]]}, {"site": "Mg", "mean": 2.01, "tensor": [[2.17, 0, 0], [0, 2.17, 0], [0, 0, 1.69]]}, {"site": "Si", "mean": 2.96, "tensor": [[2.79, 0.14, 0.02], [0.14, 2.79, 0.02], [-0.03, -0.03, 3.3]]}, {"site": "O1", "mean": -1.96, "tensor": [[-2.09, 0.74, 0], [0.74, -2.09, 0], [0, 0, -1.71]]}, {"site": "O2", "mean": -1.85, "tensor": [[-1.6, -0.16, -0.06], [-0.16, -1.6, -0.06], [-0.01, -0.01, -2.36]]}, {"site": "O3", "mean": -1.81, "tensor": [[-1.76, -0.04, 0.06], [-0.12, -1.96, -0.18], [0.04, -0.09, -1.72]]}]}, "ground_state": {"method": "r²SCAN", "program": "dft", "energy_above_hull_meV_per_atom": 0, "magnetic_order": "ferromagnetic", "kind_of_order_is_decided_in_this_method": false}, "notes_on_the_results": {"notes": ["Where the gap without exact exchange is narrow or closed, as it is here, HSE06's electronic permittivity can be far off.", "The remaining notes are on the crystal's structure and ground state.", "The magnetic order is undecided, since the lowest states are too close to rank with confidence.", "The gap depends on the order: in r²SCAN and on the same k-points, another state, with opposed spins and no net moment, has a gap that is 0.12 eV wider."]}, "run_times": {"this_property": ["HSE06 single point (24 atoms, 24 k-points, spin-polarised): 96 s on 16 vCPUs (Intel Xeon).", "HSE06 DFPT permittivity and Born charges with their ground state (24 atoms, 24 k-points, further k-points of its own for the field's response, spin-polarised): 13 min on 32 vCPUs (Intel Xeon).", "Together these used 7.6 vCPU-hours."]}}